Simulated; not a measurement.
{"formula": "NaPb2IO6", "space_group": "P2_1/c", "property": "electronic permittivity and Born charges", "method": {"name": "HSE06 perturbation theory, with the ions held, on the structure from r²SCAN", "program": "dft", "known_error": "In our tests of HSE06 on 19 crystals without moments, the electronic permittivity was typically 2% from the measured one, and at worst 35% too low."}, "notes": ["The indices and the reflectance, at normal incidence, hold well below the gap and above the vibrations, and the polarisability is by Clausius and Mossotti's relation. A single permittivity is a mean over directions, and the single index and the reflectance follow from the mean electronic permittivity. The principal indices are listed lowest first, and the birefringence is their spread.", "Tensors have x along a and y in the plane of a and b, and a Born tensor is that of the atom at its site's listed position, with a row for each direction of the field. An element's sites are numbered in the structure's order.", "The structure's stability wasn't tested in HSE06.", "The values leave out spin–orbit coupling.", "The remaining notes are on the crystal's structure and ground state.", "The gap in r²SCAN is typically 20 to 30% too narrow, by our tests.", "With spin–orbit coupling a gap in r²SCAN is usually too narrow, so it needn't be nearer the real one than the gap without."], "caution": "Some of these results are doubtful; see the notes after them.", "structure": {"cell": {"a": 6.023, "b": 5.687, "c": 10.15, "beta": 125.73}, "sites": [["Na", "2a", 0, 0, 0], ["Pb", "4e", 0.2652, 0.0142, 0.7589], ["I", "2d", 0.5, 0, 0.5], ["O", "4e", 0.2077, 0.0363, 0.2796], ["O", "4e", 0.3233, 0.2057, 0.5577], ["O", "4e", 0.3306, 0.7373, 0.5204]], "relaxed_in": "r²SCAN", "starting_structure": "a calculated one from the Materials Project"}, "values": {"electronic_permittivity": 4.26, "refractive_index": 2.06, "principal_refractive_indices": [2.021, 2.066, 2.104], "birefringence": 0.083, "reflectance_below_the_gap": 0.121, "electronic_polarisability_Å3_per_formula_unit": 17.5, "electronic_permittivity_tensor": [[4.13, 0, -0.08], [0, 4.43, 0], [-0.08, 0, 4.23]], "born_charges_e": [{"site": "Na", "mean": 1.31, "tensor": [[1.35, 0.01, 0.09], [-0.04, 1.27, 0], [-0.05, 0.02, 1.31]]}, {"site": "Pb", "mean": 3.41, "tensor": [[3.35, 0.16, -0.22], [0.25, 3.64, -0.11], [0.06, -0.02, 3.25]]}, {"site": "I", "mean": 4.86, "tensor": [[4.38, -0.81, 0.4], [0.03, 5.22, -0.44], [-0.96, 0.23, 4.99]]}, {"site": "O1", "mean": -2.14, "tensor": [[-2.04, -0.12, -0.44], [-0.14, -2.26, 0.31], [-0.33, 0.17, -2.13]]}, {"site": "O2", "mean": -2.16, "tensor": [[-2.35, -0.01, 0.44], [-0.09, -2.12, -0.23], [0.65, -0.24, -2.03]]}, {"site": "O3", "mean": -2.19, "tensor": [[-1.83, 0.04, -0.02], [-0.08, -2.5, 0.24], [0.13, 0.26, -2.24]]}]}, "ground_state": {"method": "r²SCAN", "program": "dft", "energy_above_hull_meV_per_atom": 0, "magnetic_order": "none"}, "notes_on_the_results": {"notes": ["Those differ slightly, which adds to the error of any difference between the runs, and can by itself fail a check.", "The field's k-mesh was a little too coarse. So HSE06's response is corrected by two thirds of the change that r²SCAN shows from that mesh to a converged one, since HSE06's electronic permittivity changed by about that share in our tests. Uncorrected, the mean electronic permittivity is 4.17."]}, "run_times": {"this_property": ["HSE06 single point (20 atoms, 8 k-points): 14 s on 16 vCPUs (AMD EPYC).", "HSE06 DFPT permittivity and Born charges with their ground state (20 atoms, 8 k-points): 7.2 min on 16 vCPUs (AMD EPYC).", "r²SCAN DFPT permittivity and Born charges with their ground state (20 atoms, 8 k-points): 47 s on 16 vCPUs (AMD EPYC).", "r²SCAN DFPT permittivity and Born charges with their ground state (20 atoms, 36 k-points, further k-points of its own for the field's response): 20 s on 16 vCPUs (AMD EPYC).", "Together these used 2.3 vCPU-hours."]}}